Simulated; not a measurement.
{"formula": "C14H28MnN6O4S2", "space_group": "P-1", "property": "refractive index and optical absorption", "method": {"name": "r²SCAN+rVV10 by independent particles, moved to HSE06's gap, without excitons, local fields, phonons or spin–orbit coupling", "program": "dft", "known_error": "We have no test on magnets, and in our tests on 54 other crystals with direct gaps over 1.2 eV, it missed the refractive index measured below the gap by 3% on average."}, "notes": ["In a magnet one shift for all transitions is crude, and those within an ion's own shell, which colour many such crystals, are missing.", "The onsets share the error of HSE06's gap. We have no test on such salts of divalent manganese, and in our tests on ten ionic halides without moments, to which it gave 4 to 6 eV, HSE06 was 1.1 to 2.6 eV narrower than the measured band gap.", "Coordinates of k are in the reciprocal axes of the conventional cell.", "The remaining notes are on the crystal's structure and ground state.", "Without a U, the gap in r²SCAN+rVV10 of a compound with moments on an open d shell can be several times too narrow.", "r²SCAN+rVV10 can choose the wrong magnetic order, or give one to a crystal that really has none."], "caution": "The crystal's structure or ground state is in some doubt; see the notes after the results.", "structure": {"cell": {"a": 6.981, "b": 9.315, "c": 9.637, "alpha": 80.36, "beta": 66.6, "gamma": 63.79}, "sites": [["N", "2i", 0.2314, 0.8562, 0.379], ["N", "2i", 0.2532, 0.3719, 0.8924], ["N", "2i", 0.2953, 0.8478, 0.8227], ["H", "2i", 0.0425, 0.4447, 0.7657], ["H", "2i", 0.0638, 0.7145, 0.5134], ["H", "2i", 0.0476, 0.7987, 0.2946], ["H", "2i", 0.1161, 0.5936, 0.7981], ["H", "2i", 0.3212, 0.438, 0.6648], ["H", "2i", 0.3377, 0.6652, 0.5195], ["H", "2i", 0.2783, 0.1816, 0.0358], ["H", "2i", 0.1, 0.8381, 0.6146], ["H", "2i", 0.2878, 0.0222, 0.4616], ["H", "2i", 0.2753, 0.5383, -0.0008], ["H", "2i", 0.5289, 0.4289, 0.8492], ["H", "2i", 0.5376, 0.8507, 0.3734], ["H", "2i", 0.4008, 1.0015, 0.2615], ["H", "2i", 0.5539, 0.6669, -0.0249], ["Mn", "1a", 0, 0, 0], ["C", "2i", 0.1542, 0.8649, 0.2705], ["C", "2i", 0.178, 0.4672, 0.7734], ["C", "2i", 0.1796, 0.7629, 0.5141], ["C", "2i", 0.2077, 0.2454, 0.9485], ["C", "2i", 0.373, 0.9375, 0.3676], ["C", "2i", 0.3835, 0.4203, 0.9454], ["C", "2i", 0.4649, 0.7556, 0.7365], ["O", "2i", 0.0944, 0.2003, 0.9077], ["O", "2i", 0.1956, 0.9403, 0.1508], ["S", "2i", 0.3012, 0.3729, 0.3805]], "relaxed_in": "r²SCAN+rVV10", "starting_structure": "a measured one from the Crystallography Open Database"}, "values": {"refractive_index_at_long_wavelengths": 1.64, "electronic_permittivity": 2.7, "refractive_index_at_589_nm": 1.67, "refractive_index_at_589_nm_by_polarisation": {"at 38° from c": 1.63, "at 27° from b": 1.64, "at 54° from c": 1.73}, "birefringence_at_long_wavelengths": 0.089, "birefringence_at_589_nm": 0.1, "abbe_number": 42, "onset_of_direct_absorption_at_1_per_μm_eV": 5.84, "onset_above_band_gap_eV": 1.03, "onset_of_direct_absorption_at_10_per_μm_eV": 6.01, "direct_absorption_at_589_nm_per_μm": 0, "efficiency_of_an_ideal_solar_cell_0.5_μm_thick_by_direct_absorption_percent": 0.0}, "ground_state": {"method": "r²SCAN+rVV10", "program": "dft", "energy_above_hull_meV_per_atom": 161, "magnetic_order": "ferromagnetic", "kind_of_order_is_decided_in_this_method": false}, "notes_on_the_results": {"notes": ["Every transition is moved up by 1.81 eV, which makes the least direct gap 4.85 eV, as in HSE06. The band gap in HSE06 is 4.81 eV, and without a phonon or the flip of a spin nothing is absorbed between the two.", "The transition across r²SCAN+rVV10's least direct gap, at the zone-boundary point k = (0.5, 0.5, 0.5), is forbidden or nearly so: its Kane energy 2|p|²/m is under 0.01 eV. The first transition at that point whose mean Kane energy is 1 eV or more lies 1.35 eV higher.", "Direct absorption that is under 1 per μm, but can still matter in a thick piece, begins at the least direct gap of 4.85 eV.", "Some polarisation reaches 1 per μm at 5.12 eV, and at 5.90 eV all of them do, a spread of 0.79 eV. The first polarisation lies at 47° from a and the last at 31° from b, 67° apart. In between, the strongest absorption falls back to 0.02 per μm, at 5.69 eV.", "Up to 12 eV, the mean ε₂, smoothed by 0.1 eV, has peaks of 1.5 at 6.2 eV and 3.6 at 7.1 eV.", "The remaining notes are on the crystal's structure and ground state.", "Its volume ends 11% smaller than in the measured structure from which it began. The calculation leaves out thermal and zero-point expansion.", "The magnetic order is undecided, since the lowest states are too close to rank with confidence.", "The gap depends on the order: in r²SCAN+rVV10 and on the same k-points, another state, with opposed spins and no net moment, has a gap that is 0.06 eV wider."]}, "run_times": {"this_property": ["HSE06 single point with band energies (55 atoms, 18 k-points, bands at 8 k-points, spin-polarised): 66 s on 32 vCPUs (Intel Xeon).", "r²SCAN+rVV10 single point with independent-particle optics (55 atoms, 96 k-points, 24-point k-mesh for the optics, 219 bands, k·p interpolation between the k-points, spin-polarised): 65 s on 16 vCPUs (AMD EPYC).", "r²SCAN+rVV10 single point with independent-particle optics (55 atoms, 96 k-points, 1 k-point for the optics, 81 empty bands, spin-polarised): 2.6 min on 16 vCPUs (Intel Xeon).", "Together these used 94 vCPU-minutes."]}}